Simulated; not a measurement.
{"material": "amorphous Si₀.₈Ga₀.₂O₁.₃₈N₀.₃₅ on Ga₂AsSb", "family": "amorphous insulators on silicon, germanium and other cubic channels", "design": {"channel": "Ga2AsSb", "host": "Si", "guest": "Ga", "share": 0.2, "nitrogen": 0.2}, "what": "one cell of amorphous Si₀.₈Ga₀.₂O₁.₃₈N₀.₃₅", "formula": "Ga9N15O61Si35", "method": "Quenched from the melt with the learned potential PET-MAD, which also gave the vibrations, and relaxed with its cell in r²SCAN (our DFT code). The gap with vibrations is from one snapshot, so its difference from the gap at rest is noisy. A gap is at Γ. It passes over one filled level for every 20 anions, and up to as many empty ones that are spread over fewer than ten atoms. The optical permittivity is from r²SCAN in VASP.", "check_against_measurements": {"summary": "This method failed its check, against internal photoemission from one group on 12 channels and photoemission from seven groups on silicon. Between channels, a change in the insulator's conduction edge over the channel's valence edge was 0.68 eV off (root mean square), where 0.5 was allowed and predicting no change gives 0.70. A change of insulator was 0.69 eV off for electrons, against 0.64, and 0.87 for holes, against 0.92. Without silica, both were about twice as far off as predicting no change. Against internal photoemission, the conduction edges of insulators other than silica lay 0.5 eV too low on silicon, on average, and 0.5 eV too high on germanium. Barriers for holes were 0.7 eV too high on average, and Al₂O₃'s and HfO₂'s on silicon 0.9 to 2.3 eV too high. Nine of the alloy channels weren't compared, SiGe among them. The channel's gap, which the barrier for electrons subtracts, is unchecked, as are the density, the permittivity and the bonds.", "properties": {}}, "caveats": ["By our own rule, a cell is partly crystallised if its cations' strongest Bragg peak is over half a perfect crystal's. Glassy ones have 0.15 to 0.4 of it, and some lie between.", "The hybrid's gaps of these glasses can miss those of real films by about 2 eV either way. Silica's is 9.9 eV against a measured 8.9 (Afanas'ev and Stesmans, 2000)."], "quench_ps": 14.4, "partly_crystallised": false, "density_g_cm3": 2.649, "optical_permittivity_zz": 2.563, "gap_ev": {"r2scan": 3.454, "hse06": 4.515, "dielectric_dependent_pbe0": 6.595, "dielectric_dependent_pbe0_with_vibrations": 6.838}, "cations": {"Ga": {"anions_around": 3.889, "median_bond_angstrom": 1.877}, "Si": {"anions_around": 3.914, "median_bond_angstrom": 1.628}}, "largest_force_left_ev_angstrom": 0.034, "structure_from_learned_potential": {"lattice_angstrom": [[12.086, 0.0, 0.0], [0.0, 12.086, 0.0], [0.0, 0.0, 12.086]], "sites_fractional": [["O", 0.525, 0.2297, 0.1017], ["O", 0.2336, 0.58, 0.4053], ["O", 0.9758, 0.0262, 0.9545], ["O", 0.8651, 0.1848, 0.0835], ["Si", 0.3076, 0.2564, 0.4], ["O", 0.1628, 0.4295, 0.9664], ["Si", 0.4325, 0.2925, 0.6095], ["O", 0.5624, 0.2896, 0.6345], ["Ga", 0.0626, 0.2411, 0.6378], ["N", 0.4634, 0.5819, 0.4053], ["O", 0.2341, 0.3687, 0.4144], ["O", 0.7118, 0.8638, 0.7111], ["Si", 0.772, 0.6809, 0.9259], ["O", 0.0517, 0.1097, 0.7241], ["Si", 0.5311, 0.6998, 0.9416], ["O", 0.6652, 0.5984, 0.5413], ["Si", 0.9333, 0.149, 0.9733], ["Ga", 0.1657, 0.1938, 0.1269], ["Si", 0.2905, 0.3249, 0.7363], ["Si", 0.5238, 0.9415, 0.506], ["Si", 0.5945, 0.9252, 0.7368], ["O", 0.0347, 0.2299, 0.4906], ["Si", 0.8386, 0.2783, 0.7617], ["Si", 0.0153, 0.3553, 0.254], ["O", 0.282, 0.8578, 0.0746], ["Si", 0.2996, 0.8856, 0.4084], ["Si", 0.6034, 0.135, 0.1431], ["O", 0.9206, 0.8777, 0.3748], ["Ga", 0.5257, 0.6541, 0.529], ["O", 0.9549, 0.3976, 0.9071], ["O", 0.5964, 0.9945, 0.8507], ["Si", 0.5474, 0.9682, 0.9767], ["N", 0.7583, 0.7286, 0.0617], ["N", 0.0737, 0.2118, 0.9814], ["O", 0.4164, 0.2715, 0.4783], ["O", 0.9537, 0.0119, 0.549], ["Si", 0.8249, 0.4281, 0.9302], ["Si", 0.2893, 0.3859, 0.9797], ["N", 0.6732, 0.7544, 0.2452], ["O", 0.3921, 0.9517, 0.4846], ["O", 0.3371, 0.6384, 0.2197], ["O", 0.3734, 0.4048, 0.6594], ["Si", 0.8679, 0.3133, 0.1285], ["Si", 0.0534, 0.3582, 0.9875], ["N", 0.5525, 0.8294, 0.0048], ["O", 0.6539, 0.4624, 0.3681], ["O", 0.0389, 0.0556, 0.3583], ["N", 0.0426, 0.4684, 0.3324], ["O", 0.2193, 0.041, 0.102], ["O", 0.9259, 0.7675, 0.6614], ["O", 0.3254, 0.3283, 0.8657], ["Si", 0.2215, 0.9154, 0.1823], ["Si", 0.3409, 0.6375, 0.3521], ["O", 0.9405, 0.3294, 0.6886], ["O", 0.8201, 0.0705, 0.3825], ["O", 0.3515, 0.2232, 0.2799], ["O", 0.6611, 0.1585, 0.2603], ["O", 0.429, 0.6624, 0.6406], ["N", 0.1546, 0.337, 0.7163], ["O", 0.0888, 0.7608, 0.8226], ["Si", 0.6912, 0.1032, 0.3802], ["Si", 0.1531, 0.4762, 0.4297], ["O", 0.3503, 0.2114, 0.6828], ["N", 0.4732, 0.437, 0.2233], ["Si", 0.6177, 0.7532, 0.1061], ["O", 0.781, 0.3775, 0.0486], ["Ga", 0.4175, 0.3041, 0.1746], ["O", 0.3711, 0.4797, 0.0163], ["O", 0.2267, 0.1534, 0.4341], ["N", 0.6107, 0.9882, 0.4016], ["O", 0.7658, 0.3756, 0.8225], ["O", 0.352, 0.7629, 0.3982], ["O", 0.2865, 0.2893, 0.08], ["O", 0.4985, 0.8355, 0.7497], ["O", 0.8835, 0.6269, 0.2411], ["O", 0.8161, 0.5575, 0.9399], ["Si", 0.528, 0.4849, 0.3352], ["Si", 0.407, 0.7387, 0.7449], ["Si", 0.9519, 0.5775, 0.3569], ["Si", 0.1753, 0.8571, 0.7843], ["O", 0.8732, 0.1942, 0.8615], ["N", 0.9974, 0.3749, 0.1139], ["O", 0.4249, 0.6769, 0.8649], ["Ga", 0.101, 0.0772, 0.8783], ["Si", 0.0999, 0.1707, 0.3896], ["N", 0.8633, 0.7501, 0.8487], ["Ga", 0.6441, 0.8463, 0.3595], ["O", 0.7602, 0.213, 0.6744], ["Ga", 0.4281, 0.5578, 0.1306], ["O", 0.9974, 0.5721, 0.7566], ["O", 0.5639, 0.8072, 0.488], ["O", 0.0919, 0.4905, 0.5458], ["Ga", 0.063, 0.8188, 0.3615], ["Si", 0.7925, 0.7027, 0.1905], ["O", 0.1742, 0.8766, 0.4488], ["Si", 0.7286, 0.5011, 0.4778], ["O", 0.4134, 0.0049, 0.971], ["N", 0.6225, 0.0222, 0.0783], ["Si", 0.2886, 0.9655, 0.993], ["O", 0.1104, 0.8569, 0.2193], ["O", 0.6681, 0.1944, 0.4737], ["O", 0.5613, 0.9927, 0.624], ["O", 0.1122, 0.9157, 0.6807], ["Si", 0.0035, 0.9925, 0.6695], ["O", 0.304, 0.9415, 0.2838], ["O", 0.901, 0.9588, 0.7486], ["O", 0.7394, 0.3888, 0.5497], ["Si", 0.9784, 0.7008, 0.7719], ["N", 0.5448, 0.6376, 0.0697], ["Si", 0.6833, 0.2714, 0.5813], ["Ga", 0.0581, 0.4562, 0.6878], ["O", 0.6475, 0.6788, 0.8732], ["O", 0.2864, 0.7958, 0.7444], ["O", 0.8769, 0.322, 0.2628], ["Si", 0.8391, 0.8398, 0.7405], ["O", 0.8485, 0.5412, 0.4341], ["N", 0.1009, 0.2421, 0.2643], ["N", 0.2055, 0.9625, 0.8794], ["O", 0.0251, 0.6782, 0.3951], ["Si", 0.9301, 0.003, 0.4165]]}, "structure_after_r2scan": {"lattice_angstrom": [[11.832, -0.084, 0.049], [-0.084, 12.349, -0.04], [0.049, -0.04, 12.001]], "sites_fractional": [["O", 0.5298, 0.2246, 0.0978], ["O", 0.2331, 0.5858, 0.416], ["O", 0.9682, 0.0315, 0.963], ["O", 0.8557, 0.1928, 0.0878], ["Si", 0.3099, 0.266, 0.3972], ["O", 0.1661, 0.4252, 0.9647], ["Si", 0.4335, 0.2988, 0.6062], ["O", 0.5638, 0.292, 0.6364], ["Ga", 0.0579, 0.2424, 0.6412], ["N", 0.4657, 0.5855, 0.3987], ["O", 0.2374, 0.3766, 0.409], ["O", 0.7167, 0.8602, 0.7029], ["Si", 0.7692, 0.6759, 0.9209], ["O", 0.0487, 0.1121, 0.7274], ["Si", 0.5249, 0.7028, 0.9416], ["O", 0.6619, 0.5876, 0.5499], ["Si", 0.9273, 0.1526, 0.9792], ["Ga", 0.1641, 0.1955, 0.129], ["Si", 0.2893, 0.3231, 0.7354], ["Si", 0.5283, 0.935, 0.5059], ["Si", 0.6004, 0.9218, 0.7362], ["O", 0.0283, 0.2288, 0.4936], ["Si", 0.833, 0.2761, 0.7667], ["Si", 0.0141, 0.3566, 0.2576], ["O", 0.2784, 0.8644, 0.0742], ["Si", 0.3006, 0.8806, 0.4037], ["Si", 0.6064, 0.1315, 0.1419], ["O", 0.9155, 0.8822, 0.3785], ["Ga", 0.5279, 0.6544, 0.5266], ["O", 0.9518, 0.3971, 0.9105], ["O", 0.6067, 0.9904, 0.8504], ["Si", 0.5535, 0.9656, 0.9765], ["N", 0.7597, 0.7217, 0.0578], ["N", 0.0708, 0.2135, 0.9845], ["O", 0.4226, 0.2879, 0.4723], ["O", 0.9484, 0.014, 0.5525], ["Si", 0.8189, 0.4276, 0.9323], ["Si", 0.2934, 0.3794, 0.9771], ["N", 0.6796, 0.7573, 0.2434], ["O", 0.3941, 0.9412, 0.4846], ["O", 0.3243, 0.6185, 0.2164], ["O", 0.3746, 0.406, 0.6628], ["Si", 0.8623, 0.3191, 0.133], ["Si", 0.0528, 0.3572, 0.9891], ["N", 0.5545, 0.8298, 0.005], ["O", 0.6514, 0.4553, 0.375], ["O", 0.0472, 0.0551, 0.3638], ["N", 0.0443, 0.4706, 0.3328], ["O", 0.2182, 0.0447, 0.1027], ["O", 0.9322, 0.7657, 0.6574], ["O", 0.3273, 0.3172, 0.8645], ["Si", 0.2169, 0.9219, 0.1821], ["Si", 0.3389, 0.6359, 0.3476], ["O", 0.9361, 0.3303, 0.6938], ["O", 0.8256, 0.0762, 0.379], ["O", 0.3528, 0.2264, 0.2775], ["O", 0.6585, 0.1566, 0.2623], ["O", 0.4256, 0.6684, 0.6368], ["N", 0.1513, 0.3369, 0.7203], ["O", 0.0912, 0.7673, 0.8193], ["Si", 0.6929, 0.1025, 0.3808], ["Si", 0.154, 0.479, 0.4319], ["O", 0.3463, 0.2154, 0.6721], ["N", 0.4777, 0.435, 0.22], ["Si", 0.6186, 0.7537, 0.1056], ["O", 0.7756, 0.3843, 0.0547], ["Ga", 0.4244, 0.3031, 0.1709], ["O", 0.3809, 0.4707, 0.009], ["O", 0.229, 0.1661, 0.4391], ["N", 0.6171, 0.9847, 0.4021], ["O", 0.7571, 0.369, 0.8282], ["O", 0.3546, 0.7634, 0.3777], ["O", 0.2883, 0.2881, 0.0796], ["O", 0.5051, 0.8316, 0.7548], ["O", 0.881, 0.6155, 0.2359], ["O", 0.81, 0.554, 0.9306], ["Si", 0.5279, 0.4837, 0.3348], ["Si", 0.4059, 0.7419, 0.7439], ["Si", 0.9506, 0.576, 0.354], ["Si", 0.1763, 0.8653, 0.7815], ["O", 0.8689, 0.1941, 0.8654], ["N", 0.9969, 0.3752, 0.1169], ["O", 0.4158, 0.6807, 0.8648], ["Ga", 0.0958, 0.0793, 0.8819], ["Si", 0.0997, 0.1741, 0.393], ["N", 0.8633, 0.7445, 0.8439], ["Ga", 0.6589, 0.8479, 0.3604], ["O", 0.7587, 0.2096, 0.676], ["Ga", 0.4276, 0.551, 0.1275], ["O", 0.0048, 0.5744, 0.7583], ["O", 0.5721, 0.8046, 0.4875], ["O", 0.0893, 0.4852, 0.5484], ["Ga", 0.0581, 0.8191, 0.3615], ["Si", 0.7955, 0.6972, 0.1862], ["O", 0.1744, 0.8675, 0.4495], ["Si", 0.7283, 0.4953, 0.4832], ["O", 0.4176, 0.0032, 0.9697], ["N", 0.6291, 0.0202, 0.0789], ["Si", 0.2883, 0.9695, 0.9927], ["O", 0.1031, 0.8632, 0.219], ["O", 0.6674, 0.1909, 0.4756], ["O", 0.5623, 0.9871, 0.6252], ["O", 0.1164, 0.9241, 0.677], ["Si", 0.004, 0.9958, 0.6712], ["O", 0.3014, 0.9466, 0.2844], ["O", 0.9059, 0.9523, 0.7543], ["O", 0.746, 0.3839, 0.5509], ["Si", 0.9829, 0.7003, 0.7686], ["N", 0.5376, 0.6433, 0.0705], ["Si", 0.6856, 0.2693, 0.5815], ["Ga", 0.0562, 0.4542, 0.692], ["O", 0.6419, 0.6775, 0.8706], ["O", 0.2898, 0.8075, 0.7409], ["O", 0.8717, 0.328, 0.268], ["Si", 0.8439, 0.835, 0.7381], ["O", 0.8473, 0.5411, 0.4356], ["N", 0.0972, 0.2435, 0.2675], ["N", 0.2026, 0.9683, 0.8798], ["O", 0.0197, 0.6803, 0.3888], ["Si", 0.9316, 0.0059, 0.4181]]}, "run_times": ["r²SCAN and HSE06 on the channel's crystal in our DFT code (8 atoms): 91 s on 16 vCPUs (AMD EPYC).", "melt, quench and vibrations of the glass with PET-MAD, 6 runs (120 atoms): 1,147 to 1,505 s each on 4 vCPUs (Intel Xeon).", "r²SCAN relaxation of the glass in our DFT code, 6 runs (120 atoms): 167 to 395 s each on 16 vCPUs (AMD EPYC).", "levels of the glass in our DFT code, once with HSE06 and twice with dielectric-dependent PBE0, 6 runs (120 atoms): 233 to 493 s each on 16 vCPUs (AMD EPYC, Intel Xeon).", "melt and quench of the insulator on the channel with PET-MAD, 10 runs (263 atoms): 577 to 1,723 s each on 16 vCPUs (AMD EPYC, Intel Xeon).", "r²SCAN relaxation of the stack in our DFT code, 10 runs (263 atoms): 332 to 849 s each on 16 vCPUs (Intel Xeon)."]}